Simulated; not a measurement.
{"formula": "Ca5PdPt4", "space_group": "P4/mmm", "property": "plasma frequency and Fermi velocity", "method": {"name": "r²SCAN", "program": "The DFT code and BoltzTraP2 26.3.1", "known_error": "In our tests on 28 metals, its plasma frequencies missed the measured ones by 13% in the median and were mostly too high, most of all in the magnets Fe and FeSn, at 1.7 and 2.6 times the measured."}, "notes": ["BoltzTraP2 interpolated the bands from 1680 irreducible k-points. The sums over the Fermi surface are at 300 K, without spin–orbit coupling. The plasma frequency is Drude's, unscreened. All electrons are taken to have one mean free path λ, which isn't calculated. Correlations that make electrons heavier are left out."], "structure": {"cell": {"a": 3.482, "c": 17.272}, "sites": [["Ca", "1a", 0, 0, 0], ["Ca", "2g", 0, 0, 0.1983], ["Ca", "2g", 0, 0, 0.3958], ["Pd", "1d", 0.5, 0.5, 0.5], ["Pt", "2h", 0.5, 0.5, 0.0995], ["Pt", "2h", 0.5, 0.5, 0.2989]], "relaxed_in": "r²SCAN", "starting_structure": "a calculated one from the Alexandria database"}, "values": {"plasma_frequency_eV": 3.55, "rms_fermi_velocity_1e5_m_per_s": 7.15, "resistivity_times_mean_free_path_1e-16_ohm_m2": 30.3, "lowest_plasma_frequency_eV": 3.3, "highest_plasma_frequency_eV": 4.0, "resistivity_times_mean_free_path_along_best_axis_1e-16_ohm_m2": 27.2, "resistivity_times_mean_free_path_along_worst_axis_1e-16_ohm_m2": 32.2}, "ground_state": {"method": "r²SCAN", "program": "dft", "energy_above_hull_meV_per_atom": 41, "magnetic_order": "none"}, "notes_on_the_results": {"notes": ["The plasma frequency is 3.30 eV in the ab plane and 4.00 along c, with a root mean square of 3.55. On their own k-mesh, these sums have 0.20 states per eV and atom at the Fermi level.", "The resistivity times λ is 32.2 × 10⁻¹⁶ Ω m² in the ab plane and 27.2 along c, with a harmonic mean of 30.3."]}, "run_times": {"this_property": ["r²SCAN single point with band energies (10 atoms, 256 k-points, bands at 56 k-points): 33 s on 4 vCPUs (AMD EPYC).", "r²SCAN single point with band energies, 9 runs (10 atoms, 256 k-points): from 12 s (bands at 112 k-points) to 29 s (bands at 320 k-points) on 16 vCPUs (AMD EPYC), summing to 3.2 min.", "BoltzTraP2, band interpolation and Boltzmann transport, 5 runs (10 atoms, 8 bands): from 14 s (266 irreducible k-points) to 36 s (1,680 irreducible k-points) on 4 vCPUs (AMD EPYC), summing to 1.8 min.", "Together these used 60 vCPU-minutes."]}}